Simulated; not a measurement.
{"step": "MoCp(CO)2(NO)* → Mo(cyclo[CCHCHCHCH])(CO)2(NO)* + H*", "covered_by": "O*, 18 in the cell, or 10.8 a nm²", "abbreviations": {"Cp": "cyclopentadienyl, C5H5"}, "face": "Mo(321)", "about": "Part of a network of reactions for the thermal atomic layer deposition of Mo on itself. The slab was cut from the crystal at rev-vdW-DF2's lattice (a = 3.149 Å), and is 8.2 Å thick, with its lowest 45% of atoms held. It has narrow (110) terraces, between close-packed steps. In rev-vdW-DF2's tests of this slab with Cl, CO and an adatom, a finer k-mesh than the energies' moved an energy of adsorption by up to 0.02 eV (0.9%), a wider cell (where the site was the same) by 0.010 eV (0.5%), and more held layers by 0.007 eV (0.4%), where the percentages are of those energies' mean size.", "method": "Plane-wave PAW DFT in our DFT code. rev-vdW-DF2 made the structures and vibrations, from starts that learned potentials proposed, and r²SCAN+rVV10, optB88-vdW and RPBE are single points on those structures. optB88-vdW is close kin to rev-vdW-DF2, so their agreement shows little. RPBE has no dispersion, so it binds large fragments too weakly, to the slab and to each other. A star marks what is adsorbed. Energies are electronic, with no zero-point energy unless they say so. PET-MAD ran with D3 dispersion. The slab is Mo99, with its lowest 45 atoms held, in a cell of 1.67 nm² by 25 Å, with a dipole correction. Its k-mesh is 2×2 shifted for structures and 2×2 shifted for energies, which are extrapolated from a Gaussian smearing of 0.2 eV. Each energy had a search for lower electronic states. rev-vdW-DF2's also tested for a magnet, and the other methods have spin only where it found one. In a bond or a structure the slab's atoms are marked (s) and the layer's (l), and z is from the slab's highest atom under the layer alone. Atoms count as bonded within 1.22 times the sum of their covalent radii plus 0.1 Å, and hollows of different stacking aren't told apart. Wavenumbers are with the slab held still, so by the reduced mass the stretch of a bond to one of its atoms is too low, by up to about half where that atom is much the lighter. The layer is held still too, so the stretch of a heavy atom's bond to one of its light atoms can be several times too low. The layer's copies are spectators, and whatever the equation names is added to them. Every structure has that same count, which stay whole on the slab but are arranged anew, and its energy is taken against the layer alone, as its own search arranged it, which needn't be the lowest way. What is added can squeeze the spectators into the rest of a small cell, which can cost more than on a wide face at this coverage. Only a metal atom that is added, bare or in a complex, may bond to spectators, and not if one of its ligands is their like. Any other bond to one counts as another species, and so as another step. Whether such a layer would form, or last at a process's temperature, isn't tested here. Each reactant and product is at its lowest found, in a cell of its own with the whole layer. But MoCp(CO)2(NO)* was sought by landing the free molecule, so a lower form may lie behind a barrier. A path may pass through such a form, and the values still count from the given one.", "the_layer_alone_in_rev-vdW-DF2": {"copies_by_their_bonds": {"O to 3 Mo": 18}}, "search": "The learned potential PET-MAD began 18 scans and 40 guesses with the bonds half made, tried tops in 64 further arrangements of the spectators, and refined the lowest. DFT tried 2 of its lowest paths, and a lower one may exist. Moves between sites, of the spectators too, are taken to be faster than the step.", "known_errors": ["Against 15 barriers of small molecules on Ru, Rh, Ir and NiAl, derived from measurements (three are those of functionals that match molecular beams, one of them RPBE), the mean absolute error was 0.41 eV (46% of the mean size) in rev-vdW-DF2, 0.50 (55%) in r²SCAN+rVV10, 0.35 (39%) in optB88-vdW and 0.16 (18%) in RPBE. On average rev-vdW-DF2 put the 7 from the gas 0.56 eV (77%) too low, the 5 splittings on the surface 0.29 eV (31%) too low and the 3 recombinations 0.28 eV (22%) too high. In rev-vdW-DF2, 29 differences between them of over 0.2 eV (0.87 on average) were 58% off, and 86% had the right sign. So rev-vdW-DF2 missed our pass mark (0.2 eV and 25%, with differences under 50% off and 85% right in sign). RPBE met it. Trends between faces are barely tested. No measured case had a halogen, a precursor or a large ligand, or was on Mo or a silicide.", "In all 26 whole reactions that were checked against tabulated enthalpies (of metal halides, carbonyls and RuO₄), all four methods put the way from the gaseous precursor to the film too far uphill, by a mean 1.6 to 1.9 eV a molecule (47% to 57% of the mean size). Their spread doesn't show this error, and how it's shared among the steps is unknown.", "That check is of clean faces. Among spectators only two values were checked, water's binding among O on Ru and CO's barrier to burning among O on Rh (with 0.44 of a layer, against the measured 0.5), and the mean absolute error was 0.18 eV (20% of the mean size) in rev-vdW-DF2, 0.33 (37%) in r²SCAN+rVV10, 0.18 (21%) in optB88-vdW and 0.27 (30%) in RPBE. These are too few for a pass.", "A lower arrangement may exist. A fragment that is no step's reactant has seldom had such a start.", "Of 161 random states and tops on covered faces, a search twice as long from another seed found one lower by over 0.1 eV for 29 (18%), by 1.12 eV at most, and only a higher one for 25. It found one for 1 of the 2 that had none.", "In 14 random cases with no spin in the narrower cells, VASP's r²SCAN+rVV10 gave the saddles' heights over their two ends within 0.008 eV of this program's on average (1.0% of their mean size), and 0.04 eV at worst."], "outcome": "The top is a saddle that was converged on DFT's forces, with a negative curvature along its mode. DFT relaxations from its two sides gave the structures before and after it. Those could stop at 0.05 eV/Å, so either may be a shelf and no true minimum.", "top_above_the_reactants_eV": {"covered": {"rev-vdW-DF2": 1.88, "r²SCAN+rVV10": 2.08, "optB88-vdW": 1.98, "RPBE": 1.77, "range": "0.31 eV, 16% of their mean size (0.20 eV without RPBE)"}, "clean": {"rev-vdW-DF2": 1.18, "r²SCAN+rVV10": 1.33, "optB88-vdW": 1.32, "RPBE": 1.38}}, "top_above_the_free_molecule_eV": {"covered": {"rev-vdW-DF2": -1.25, "r²SCAN+rVV10": -1.56, "optB88-vdW": -1.02, "RPBE": 1.78, "range": "3.34 eV, 238% of their mean size (0.54 eV without RPBE)", "signs": "differ, but only by RPBE's"}, "clean": {"rev-vdW-DF2": -5.13, "r²SCAN+rVV10": -5.75, "optB88-vdW": -4.75, "RPBE": -1.9}}, "rise_of_the_top_from_the_clean_face_eV": {"rev-vdW-DF2": 3.88, "r²SCAN+rVV10": 4.19, "optB88-vdW": 3.73, "RPBE": 3.67, "range": "0.52 eV, 13% of their mean size (0.46 eV without RPBE)", "signs": "agree"}, "entrance": "PET-MAD pressed the molecule through the layer onto the slab and lifted it off in several ways, and DFT relaxed only the highest point of the lowest one or two, with the height of its centre held and springs that keep its bonds from stretching far, which can raise it. A point whose layer then moved by over 0.8 Å is passed over, so the easiest way in may be lower. It lay 3.5 Å from the slab, and at -0.30 eV against the free molecule in rev-vdW-DF2. So no clear barrier over the gas was seen, but the potential may hide one further in.", "rates": {"about": "By transition-state theory, at kT/h over the highest in free energy of the top and the two sides, with no tunnelling, diffusion or count of equivalent paths. Where two fragments meet, a constant is per site, and is to be multiplied by both coverages. The adsorbate's atoms vibrate harmonically on a rigid slab, with imaginary modes and those under 50 cm⁻¹ raised to that, which understates the entropy of what is loosely bound. They leave out the layer's own vibrations and the entropy of its arrangements. The products apart have no energy here, so no rise to them is counted.", "°C": [200, 300, 400], "forward": {"rev-vdW-DF2_zero_point_change_to_the_top_eV": -0.19, "rev-vdW-DF2_prefactor_over_the_top_at_300_°C_per_s": "3.6e+12", "log10_rate_constant_per_s": {"rev-vdW-DF2": [-5.5, -2.3, 0.0], "r²SCAN+rVV10": [-7.6, -4.1, -1.5], "optB88-vdW": [-6.5, -3.1, -0.7], "RPBE": [-4.3, -1.3, 0.8], "range": [3.3, 2.8, 2.3], "range_without_RPBE": [2.1, 1.8, 1.5]}}, "from_the_gas": {"about": "Of an ideal gas that is trapped at every collision, and then either leaves or takes this step, on 15 sites a nm². It assumes a free way to where the path begins, which may be a ready hole in the layer, so the real chance may be orders of magnitude lower.", "collisions_per_site_and_s_at_10_Pa": [5100.0, 4700.0, 4300.0], "log10_chance_per_collision_if_the_way_in_is_free": {"rev-vdW-DF2": [0.0, 0.0, 0.0], "r²SCAN+rVV10": [0.0, 0.0, 0.0], "optB88-vdW": [0.0, 0.0, -0.4], "RPBE": [-26.4, -23.4, -21.2], "range": [26.4, 23.4, 21.2], "range_without_RPBE": [0.0, 0.0, 0.4]}}}, "in_rev-vdW-DF2": {"apart": {"MoCp(CO)2(NO)*": "Mo to 5 Mo; C to 2 Mo; O to 2 Mo; C to 4 Mo; O to 3 Mo; N to 3 Mo; O to 1 Mo"}, "along_the_path": {"before": {"eV_against_the_top_on_the_structures_mesh": -1.24, "parting_C2–H3_Å": 1.09, "bonded": "Mo to 5 Mo; C to 3 Mo; O to 2 Mo (×2); C to 4 Mo; N to 3 Mo; O to 1 Mo"}, "top": {"eV_against_the_top_on_the_structures_mesh": 0.0, "parting_C2–H3_Å": 1.56, "bonded": "Mo to 5 Mo; C to 1 Mo; H to 1 Mo; C to 3 Mo; O to 2 Mo; C to 4 Mo; O to 3 Mo; N to 3 Mo; O to 1 Mo"}, "after": {"eV_against_the_top_on_the_structures_mesh": -0.3, "parting_C2–H3_Å": 2.19, "bonded": "Mo to 5 Mo; C to 1 Mo; H to 2 Mo; C to 3 Mo; O to 2 Mo (×2); C to 4 Mo; N to 3 Mo; O to 1 Mo"}}, "at_the_top": {"bonds_to_the_slab_Å": {"Mo1–Mo(s)": [2.89, 2.92, 2.94, 3.0, 3.08], "C2–Mo(s)": [2.29], "H3–Mo(s)": [1.81], "C12–Mo(s)": [2.14, 2.17, 2.35], "O13–Mo(s)": [2.12, 2.28], "C14–Mo(s)": [2.14, 2.29, 2.35, 2.38], "O15–Mo(s)": [2.12, 2.34, 2.5], "N16–Mo(s)": [2.1, 2.11, 2.57], "O17–Mo(s)": [2.07]}, "own_bonds_Å": {"Mo1–C2": 2.23, "Mo1–C4": 2.31, "C2–C4": 1.45, "Mo1–C6": 2.37, "C4–C6": 1.42, "Mo1–C8": 2.39, "C6–C8": 1.43, "Mo1–C10": 2.34, "C2–C10": 1.45, "C8–C10": 1.42, "Mo1–C12": 2.17, "C12–O13": 1.38, "Mo1–C14": 2.06, "C14–O15": 1.43, "Mo1–N16": 2.04, "N16–O17": 1.34}, "bader_charge_e": -3.21, "bader_charges_e": {"Mo1": 1.31, "C2": -0.33, "C4": -0.1, "C6": -0.1, "C8": -0.11, "C10": -0.13, "C12": -0.37, "O13": -1.02, "C14": -0.47, "O15": -1.0, "N16": -0.63, "O17": -0.58}, "work_function_eV": {"the_layer_alone": 5.27, "with_it": 5.41}, "wavenumbers_cm-1": "984i 91 114 148 170 175 213 219 229 262 289 312 334 355 370 381 398 406 413 431 478 496 511 580 599 631 646 794 814 822 844 861 881 883 912 918 990 1021 1028 1051 1095 1168 1267 1317 1386 1387 1602 3093 3133 3139 3148", "to_the_nearest_spectators_Å": ["H3–O(l) 2.49", "O17–O(l) 2.51", "N16–O(l) 2.65"], "structure_Å": "Mo1 0.00 0.00 1.09; C2 -0.13 -1.93 2.20; H3 -0.90 -3.12 1.56; C4 -1.19 -1.10 2.74; H5 -2.25 -1.26 2.59; C6 -0.60 0.03 3.38; H7 -1.15 0.87 3.81; C8 0.82 -0.11 3.33; H9 1.55 0.60 3.72; C10 1.12 -1.33 2.66; H11 2.11 -1.77 2.54; C12 1.88 0.65 0.23; O13 2.98 0.49 1.06; C14 -1.41 -1.02 -0.02; O15 -2.69 -1.59 0.23; N16 -0.82 1.85 0.82; O17 -1.43 2.73 1.64; Mo(s) 0.16 -0.57 -1.74; Mo(s) -1.86 1.12 -0.87; Mo(s) 0.56 2.36 -0.68; Mo(s) 2.47 -1.41 -0.09; Mo(s) 0.07 -2.76 0.08; Mo(s) 2.59 0.87 -1.77; Mo(s) 4.76 -0.11 0.08; Mo(s) -2.17 -1.91 -1.81; Mo(s) -4.25 -0.20 -0.83; Mo(s) -2.28 -4.05 0.05; Mo(s) -1.80 4.14 0.16; O(l) 0.90 -4.54 0.59; O(l) -0.84 5.17 1.46; O(l) -3.31 1.00 0.54"}}, "doubts": ["Some of these results are doubtful; see the notes after them."], "notes_on_the_results": {"doubts": ["On PET-MAD 11 of 64 starts of MoCp(CO)2(NO)* on the clean face broke up, so it may split as it lands. Its state is only the lowest that stayed whole."]}, "run_times": ["a search for a fragment's layers with the learned potential PET-MAD (139 atoms): 3,742 s on 16 vCPUs (AMD EPYC).", "anneals by molecular dynamics, and relaxations with a learned potential, and not DFT (117 atoms): 138 s on one shared H100.", "relaxations with a learned potential, and not DFT (117 atoms): 1 s on one shared H100.", "rev-vdW-DF2 relaxation of a slab in our DFT code, 4 runs (117 atoms): 170 to 453 s each on 16 vCPUs (AMD EPYC, Intel Xeon).", "rev-vdW-DF2 single point on a slab in our DFT code, with a search for lower electronic states, 3 runs (117 to 134 atoms): 55 to 884 s each on 16 vCPUs (AMD EPYC, Intel Xeon).", "a search for a fragment's poses with the learned potential PET-MAD (116 atoms): 891 s on 16 vCPUs (AMD EPYC).", "a search for a step's saddles with the learned potential PET-MAD, 2 runs (116 to 134 atoms): 1,132 to 1,788 s each on 16 vCPUs (AMD EPYC).", "a search for a fragment's poses among spectators with the learned potential PET-MAD (134 atoms): 1,394 s on 16 vCPUs (AMD EPYC).", "rev-vdW-DF2 search for a saddle and its ends in our DFT code, with the learned potential PET-MAD choosing the steps (134 atoms): 1,653 s on 16 vCPUs (AMD EPYC).", "r²SCAN+rVV10 single point on a slab in our DFT code, with a search for lower electronic states, 2 runs (117 to 134 atoms): 299 to 923 s each on 16 vCPUs (AMD EPYC, Intel Xeon).", "optB88-vdW single point on a slab in our DFT code, with a search for lower electronic states, 2 runs (117 to 134 atoms): 70 s each on 16 vCPUs (AMD EPYC).", "RPBE single point on a slab in our DFT code, with a search for lower electronic states, 2 runs (117 to 134 atoms): 73 s each on 16 vCPUs (AMD EPYC).", "rev-vdW-DF2 force constants of an adsorbate by finite differences in our DFT code, 3 runs (134 atoms): 1,334 to 1,723 s each on 16 vCPUs (AMD EPYC)."]}